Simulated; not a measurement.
{"formula": "Li2TlScCl6", "space_group": "R-3", "property": "Bader charges", "method": {"name": "r²SCAN+rVV10, with Bader's analysis of the density", "program": "our DFT code", "known_error": "In our tests on over 100 crystals, our DFT code's and VASP's mean charges of an element differed by 0.01 e in the median, and by about 0.3 e at most, in perchlorates, where our DFT code's match a calculation with all the electrons."}, "notes": ["A Bader charge is not an oxidation state: in a salt it's usually smaller, and in an alloy it also counts how the atoms share the space.", "Our own script averages the atoms' charges, and gives any maximum of the density on a bond between two like atoms of a non-metal or metalloid to those atoms.", "The values leave out spin–orbit coupling.", "The remaining notes are on the crystal's structure and ground state.", "The gap of a halide in r²SCAN+rVV10 is typically 25 to 35% too narrow, by our tests."], "structure": {"cell": {"a": 6.334, "c": 22.45}, "sites": [["Li", "6c", 0, 0, 0.1703], ["Tl", "3a", 0, 0, 0], ["Sc", "3b", 0, 0, 0.5], ["Cl", "18f", -0.0025, 0.3236, 0.5623]], "relaxed_in": "r²SCAN+rVV10", "starting_structure": "a calculated one from the Alexandria database"}, "values": {"mean_charges_e": {"Li": 0.91, "Tl": 0.8, "Sc": 2.02, "Cl": -0.77}, "mean_basin_volumes_Å3": {"Li": 3.6, "Tl": 33.1, "Sc": 9.5, "Cl": 31.1}}, "ground_state": {"method": "r²SCAN+rVV10", "program": "our DFT code", "energy_above_hull_meV_per_atom": 26, "magnetic_order": "none"}, "notes_on_the_results": {"notes": ["The basins leave out 9% of the cell, where the density is under 0.001 electrons per bohr³."]}, "run_times": {"this_property": ["Our DFT code, r²SCAN+rVV10 single point with Bader charges (10 atoms, 196 k-points): 43 s on 4 vCPUs (Intel Xeon)."]}}